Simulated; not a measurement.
{"formula": "RbIn2Sn2Cl7", "space_group": "Imm2", "property": "refractive index and optical absorption", "method": {"name": "r²SCAN+rVV10 by independent particles, moved to HSE06's gap, without excitons, local fields, phonons or spin–orbit coupling", "program": "dft", "known_error": "In our tests on 54 crystals with direct gaps over 1.2 eV, it missed the refractive index measured below the gap by 3% on average, while Abbe numbers were about a quarter too high, and absorption near the edge was often only half the measured."}, "notes": ["The onsets share the error of HSE06's gap. In our tests on 31 oxides and halides of Zn, Cd, Ga, In, Ge, Sn or Sb, HSE06's gap was nearly always narrower than the measured one, by 0.55 eV on average.", "If this is a halide perovskite, its gap with the coupling is far too narrow: in our tests by 0.5 eV with germanium, and in static cubic cells by 1.1 to 2.1 with tin and 1.5 with lead.", "Coordinates of k are in the reciprocal axes of the conventional cell.", "The remaining notes are on the crystal's structure and ground state.", "The gap of a halide in r²SCAN+rVV10 is typically 25 to 35% too narrow, by our tests.", "With spin–orbit coupling a gap in r²SCAN+rVV10 is usually too narrow, so it needn't be nearer the real one than the gap without."], "caution": "Some of these results are doubtful; see the notes after them.", "structure": {"cell": {"a": 5.505, "b": 23.138, "c": 6.134}, "sites": [["Rb", "2a", 0, 0, 0], ["In", "4d", 0, 0.2886, 0.4254], ["Sn", "4d", 0, 0.3881, 0.0271], ["Cl", "2b", 0, 0.5, 0.1385], ["Cl", "4d", 0, 0.1065, 0.5283], ["Cl", "4d", 0, 0.2646, 0.8755], ["Cl", "4d", 0, 0.4145, 0.625]], "relaxed_in": "r²SCAN+rVV10", "starting_structure": "a calculated one from the Alexandria database"}, "values": {"refractive_index_at_long_wavelengths": 2.16, "electronic_permittivity": 4.67, "refractive_index_at_589_nm": 2.41, "refractive_index_at_589_nm_by_polarisation": {"along a": 2.44, "along b": 2.38, "along c": 2.4}, "birefringence_at_long_wavelengths": 0.048, "birefringence_at_589_nm": 0.053, "abbe_number": null, "onset_of_direct_absorption_at_1_per_μm_eV": 2.37, "onset_above_band_gap_eV": 0.01, "onset_of_direct_absorption_at_10_per_μm_eV": 2.75, "direct_absorption_at_589_nm_per_μm": 0, "efficiency_of_an_ideal_solar_cell_0.5_μm_thick_by_direct_absorption_percent": 14.9}, "ground_state": {"method": "r²SCAN+rVV10", "program": "dft", "energy_above_hull_meV_per_atom": 106, "magnetic_order": "none"}, "notes_on_the_results": {"notes": ["Every transition is moved up by 0.38 eV, which makes the least direct gap 2.36 eV, as in HSE06. That is also its band gap.", "The transition across r²SCAN+rVV10's least direct gap, at the zone-boundary point k = (0.5, 0.5, 0.5), is weak: its Kane energy 2|p|²/m is 0.77 eV, as a mean over polarisations (1.5 along a, 0.80 along b and 0.00 along c). The first transition at that point whose mean Kane energy is 1 eV or more lies 0.25 eV higher.", "The polarisations' onsets lie close together: their spread, from where one reaches 1 per μm to where all do, is 0.08 eV.", "Up to 9 eV, the mean ε₂, smoothed by 0.1 eV, has peaks of 4.7 at 4.4 eV and 3.9 at 6.3 eV.", "The mean index rises by 0.3330 from 656 to 486 nm, for an Abbe number of 4.2, which doesn't count, since the crystal absorbs at or near those wavelengths.", "Sunlight (AM1.5G) offers 8.1 mA/cm² above the band gap of 2.36 eV, of which a film 500 nm thick on a mirror, with no reflection at its front, absorbs 7.8. With only the radiative loss of a perfect absorber with that gap, a film's efficiency would be 14.9%.", "Spin–orbit coupling, which is left out, narrows the least direct gap by 0.15 eV, and may move the onsets by as much."]}, "run_times": {"this_property": ["HSE06 single point with band energies (12 atoms, 25 k-points, bands at 4 k-points): 19 s on 16 vCPUs (Intel Xeon).", "r²SCAN+rVV10 single point with independent-particle optics (12 atoms, 48 k-points, 24-point k-mesh for the optics, 124 bands, k·p interpolation between the k-points): 85 s on 4 vCPUs (Intel Xeon).", "r²SCAN+rVV10 single point with independent-particle optics (12 atoms, 48 k-points, 1 k-point for the optics, 24 empty bands): 95 s on 4 vCPUs (Intel Xeon).", "Together these used 17 vCPU-minutes."]}}